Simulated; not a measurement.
{"formula": "Mg5TaPt6", "space_group": "Cmmm", "property": "orbital make-up of the electronic states", "method": {"name": "r²SCAN, with Löwdin's projections of the states", "program": "our DFT code", "known_error": "In our tests on 61 crystals, our DFT code and VASP agreed within 0.05 eV on a centre and 1 point on a share nine times in ten, but another choice of orbitals often changes a share by 10 to 60% of itself, and typically moves a centre by 0.1 eV, or by 0.3 for an early metal's d and 0.7 for a metal's p."}, "notes": ["Our DFT code projects the states on free atoms' orbitals, made orthogonal by Löwdin's method, and our own script averages over energy, so counts and shares are approximate.", "A shell's centre is the mean energy of the middle 80% of its filled states, over all its element's atoms, and its marks are the means around their 10% and 90% points. Its count includes its share of the bonds, so a formally empty shell has one too.", "Energies are from the Fermi level, and states are counted down to −12 eV, or −17 for Ta 5d. A shell may have gaps between its marks, so its centre is a mean and needn't be a level. Weight in a distant band can pull a mark far out, and the centre too.", "Densities of states are of both spins, and are converged to about 5%, except beside narrow peaks and in dips. Those at the Fermi level are averaged over about 0.1 eV, so beside a steep edge they take in its tail.", "These states are calculated without spin–orbit coupling, which would split Pt 5d and Ta 5d."], "caution": "Some of these results are doubtful; see the notes after them.", "structure": {"cell": {"a": 4.629, "b": 13.954, "c": 5.909}, "sites": [["Mg", "2a", 0, 0, 0], ["Mg", "4i", 0, 0.3325, 0], ["Mg", "4j", 0, 0.3275, 0.5], ["Ta", "2d", 0, 0, 0.5], ["Pt", "4l", 0, 0.5, 0.2554], ["Pt", "8n", 0, 0.1599, 0.2489]], "relaxed_in": "r²SCAN", "starting_structure": "a calculated one from the Alexandria database"}, "values": {"filled_shells": {"Ta 5d": {"electrons_per_atom": 4.0, "centre_eV": -3.91, "lower_mark_eV": -6.0, "upper_mark_eV": -0.6}, "Pt 5d": {"electrons_per_atom": 9.3, "centre_eV": -3.72, "lower_mark_eV": -5.4, "upper_mark_eV": -2.1}}, "states_at_the_fermi_level_per_eV_per_atom": 0.32, "mean_states_per_eV_per_atom_in_ranges_from_the_fermi_level": {"−1.5 to 0 eV": 0.33, "−0.3 to 0 eV": 0.31, "0 to 0.3 eV": 0.37, "0 to 1.5 eV": 0.39}, "shares_at_the_fermi_level_percent": {"Pt 5d": 32, "Ta 5d": 23, "the rest": 44}, "states_at_the_fermi_level_per_eV_per_atom_of_its_element": {"Ta 5d": 0.91, "Pt 5d": 0.21}}, "ground_state": {"method": "r²SCAN", "program": "our DFT code", "energy_above_hull_meV_per_atom": 26, "magnetic_order": "none"}, "notes_on_the_results": {"notes": ["Within 1.5 eV of the Fermi level the density of states, per eV and atom and averaged over about 0.1 eV, is highest (0.47) at +0.65 eV. Within 1.5 eV of the Fermi level it is lowest (0.30) at −0.30 eV.", "The rest of the states lies in shells that aren't named, such as most elements' outer s, or in no orbital, as between the atoms. At the Fermi level it is so large that the named shells are a poor description. Most metals' empty p shells aren't projected on, so their neighbours' counts and shares take in part of that weight."]}, "run_times": {"this_property": ["Our DFT code, r²SCAN single point with density of states (12 atoms, 384 k-points, 2,475-point k-mesh for the density of states): 67 s on 16 vCPUs (Intel Xeon)."]}}